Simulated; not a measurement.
{"formula": "Na3YPa2Te6", "space_group": "C2/m", "property": "band gap", "method": {"name": "HSE06, without phonons or spin–orbit coupling", "program": "dft", "known_error": "In our tests HSE06 left no gap in two magnets that are measured to have one of about 1 eV or more."}, "notes": ["The calculation keeps the crystal's symmetry, so it could miss a gap that needs orbitals or charges to order, or atoms to pair.", "The remaining notes are on the crystal's structure and ground state.", "Few compounds of Pa have been made, so a missing competing phase is likelier than usual.", "A partly filled 5f shell has several states in r²SCAN, and a calculation can end in one that is up to 0.1 eV per atom above the lowest, with another gap and another ranking of the magnetic orders. In our tests, r²SCAN's volumes for metals with moments on uranium, plutonium or americium ran from 6% too small to 15% too large.", "The ground state's moments on protactinium are the spins alone, without the orbital moments that spin–orbit coupling brings. The real moments on protactinium, and their order, may be quite different, and in many such metals they vanish.", "DFT can miss strong correlation in the 5f bands of protactinium, so the real states at the Fermi level may be quite different.", "r²SCAN+rVV10 can give a metal moments that are too large, or that the real one lacks, and can choose the wrong order."], "structure": {"cell": {"a": 7.552, "b": 13.076, "c": 8.004, "beta": 108.3}, "sites": [["Na", "2a", 0, 0, 0], ["Na", "4g", 0, 0.333, 0], ["Y", "2d", 0, 0.5, 0.5], ["Pa", "4h", 0, 0.1673, 0.5], ["Te", "4i", 0.2506, 0, 0.7411], ["Te", "8j", 0.2457, 0.3354, 0.7424]], "relaxed_in": "r²SCAN+rVV10", "starting_structure": "a calculated one from the Alexandria database"}, "values": {"band_gap_eV": 0.0}, "ground_state": {"method": "r²SCAN+rVV10", "program": "dft", "energy_above_hull_meV_per_atom": 31, "band_gap_eV": 0.0, "band_gap_with_spin_orbit_eV": 0.0, "magnetic_order": "antiferromagnetic"}, "run_times": {"this_property": ["HSE06 single point with band energies, 2 runs (24 atoms, 12 k-points, bands at 10 k-points, spin-polarised): 3.2 to 3.6 h each on 32 vCPUs (Intel Xeon).", "PBEsol+U single point, 7 runs (24 atoms, 4 k-points, spin-polarised): 33 s to 13 min each on 4 vCPUs (Intel Xeon), summing to 37 min.", "PBEsol+U single point (24 atoms, 4 k-points, spin-polarised): 1.9 min on 16 vCPUs (Intel Xeon).", "PBEsol+U search for the lowest filling of the orbitals (24 atoms, 4 k-points, spin-polarised, light settings): 15 min on 4 vCPUs (Intel Xeon).", "HSE06 single point with band energies, with its SCF unconverged, 4 runs (24 atoms, 12 k-points, bands at 10 k-points, spin-polarised): 6.2 to 16 min each on 32 vCPUs (Intel Xeon), summing to 38 min.", "Together these used 242 vCPU-hours."]}}